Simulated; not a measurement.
{"material": "amorphous Ga₈₉Sn₁₁ oxide", "family": "amorphous oxide semiconductors", "design": {"base": "Ga", "second": "Sn", "second_percent": 11, "third": null, "third_percent": 0, "fourth": null, "fourth_percent": 0}, "nominal_atomic_percent": {"Ga": 34.83, "O": 60.86, "Sn": 4.31}, "method": "One cell of this glass, which learned potentials quenched from the melt and DFT then relaxed. One cell's values scatter about the glass's. Springs kept the hot anions from pairing. So fast a quench leaves more disorder than a real glass has, and the composition may really crystallise or unmix. VASP then calculated the cells in r²SCAN+rVV10 at one k-point, without spin. A learned potential proposes how the ions follow a strain or a field, and directions in which it slides are pinned. That can leave one cell's modulus a fifth too high. The moduli are Voigt's averages, an upper bound. Neighbours are counted within 1.32 times the cation's usual distance to its three nearest anions, and their means are over the cations. The mean bond length averages each kind of bond's median. The formation energy is from the elements' crystals and molecules, with no correction. The electrons' responses are plain r²SCAN's. The spectrum is of independent electrons on a finer mesh, with the empty bands raised by HSE06's shift. Tauc's line is fitted where α is 30,000 to 200,000 per cm, and no gap is given where it ends well below the cells' lowest transitions. The index is at 633 nm, from ε∞ in a finite field, with that spectrum's dispersion.", "check_against_measurements": {"summary": "Against measurements on dense films and bulk glasses of oxides and oxynitrides, this method's mean error, and its root-mean-square error in a change, were: density 1% low and 5% (45 cases); Young's modulus 18% low and 21% (29 cases); index 1% high and 3% (34 cases); dielectric constant κ 3% low and 37% (76 cases); Tauc gap 13% low and 23% (31 cases, and 1 with no value). Over amorphous materials of all sorts, they were 1% high and 2% for 50 bond lengths, and 1% high and 13% for 53 coordination numbers. No formation energy or thermal conductivity was compared.", "properties": {"density": {"bar": "met", "least_change_taken_as_resolved": "12%"}, "Young's modulus": {"bar": "missed, with an error in a change of 21% (23% among films), against a bar of 11% and 64% for predicting no change", "least_change_taken_as_resolved": "26%"}, "refractive index": {"bar": "missed, with an error in a change of 4.1% among films, against a bar of 3.5% and 19% for predicting no change", "least_change_taken_as_resolved": "7%"}, "dielectric constant κ": {"bar": "missed, with an error in a change of 37% (45% among films), against a bar of 15% and 90% for predicting no change", "least_change_taken_as_resolved": "57%"}, "mean bond length": {"bar": "missed, with an error in a change of 2.7% among films, against a bar of 2% and 22% for predicting no change", "least_change_taken_as_resolved": "4%"}, "mean coordination number": {"bar": "missed, with an error in a change of 13% (15% among films), against a bar of 10% and 69% for predicting no change", "least_change_taken_as_resolved": "17%"}}}, "atoms_in_the_cell": {"Ga": 34, "O": 59, "Sn": 4}, "density_g_per_cm3": 5.466, "youngs_modulus_gpa": 118.981, "mean_coordination": 4.711, "mean_bond_length_angstrom": 1.913, "formation_energy_ev_per_atom": -1.981, "bulk_modulus_gpa": 114.009, "shear_modulus_gpa": 44.862, "failures": [], "structure_from_the_learned_potential": {"cubic_cell_side_angstrom": 10.514, "positions_angstrom": {"Ga": [[9.894, 8.231, 3.137], [0.913, 9.136, 5.969], [3.218, 9.585, 3.564], [0.665, 4.52, 7.371], [2.246, 6.523, 2.225], [9.776, 2.142, 9.468], [6.416, 7.693, 5.356], [4.47, 5.357, 3.767], [1.797, 1.815, 6.722], [7.367, 5.878, 7.181], [6.5, 10.173, 3.297], [2.864, 10.12, 9.115], [7.692, 4.872, 0.072], [8.131, 10.065, 6.166], [9.343, 0.337, 1.911], [1.692, 4.35, 4.384], [8.892, 2.294, 6.66], [2.185, 2.752, 9.452], [4.098, 8.759, 0.751], [9.544, 6.316, 5.283], [0.678, 1.117, 4.044], [10.248, 7.521, 8.018], [6.993, 2.003, 9.348], [6.497, 3.766, 5.402], [4.492, 1.445, 0.831], [9.103, 9.769, 9.236], [4.375, 4.517, 0.632], [7.696, 5.478, 3.016], [5.306, 4.421, 8.278], [0.16, 6.773, 0.375], [5.93, 8.982, 8.409], [5.171, 1.065, 7.006], [6.864, 2.515, 1.833], [3.245, 7.191, 5.558]], "O": [[2.508, 0.809, 3.425], [8.409, 1.306, 8.325], [9.191, 6.282, 7.195], [0.619, 3.01, 10.4], [0.517, 5.182, 5.657], [5.84, 2.069, 5.367], [8.616, 8.937, 1.853], [7.592, 6.273, 5.227], [9.561, 5.287, 0.46], [10.203, 8.078, 5.029], [2.551, 8.81, 5.093], [1.199, 4.637, 2.601], [9.838, 8.0, 9.771], [9.698, 0.479, 10.498], [1.311, 8.35, 7.556], [2.251, 3.504, 7.738], [7.189, 6.304, 1.339], [6.192, 4.577, 3.724], [3.566, 3.796, 4.367], [9.273, 9.259, 7.449], [1.865, 1.061, 8.627], [5.768, 9.177, 1.897], [5.683, 4.941, 6.588], [8.802, 1.043, 5.4], [3.515, 0.014, 0.399], [10.445, 10.07, 3.214], [4.84, 10.376, 4.107], [4.882, 7.076, 4.595], [7.335, 9.147, 4.66], [3.974, 5.615, 1.995], [8.308, 3.06, 10.217], [3.543, 6.595, 7.202], [3.203, 8.276, 2.281], [3.496, 2.887, 0.212], [5.582, 2.532, 8.266], [0.844, 0.412, 5.87], [8.11, 3.866, 6.239], [6.957, 5.216, 8.899], [6.453, 7.634, 7.219], [0.838, 5.921, 8.537], [10.302, 2.891, 7.721], [7.65, 0.95, 2.597], [6.26, 1.283, 0.319], [4.445, 10.15, 8.206], [6.56, 10.345, 7.098], [5.06, 2.111, 2.47], [7.378, 9.321, 9.628], [2.721, 8.441, 9.843], [0.637, 7.509, 2.002], [8.27, 3.798, 2.307], [9.279, 6.302, 3.391], [1.938, 6.133, 0.319], [10.344, 1.928, 2.464], [6.112, 3.932, 0.693], [1.159, 2.682, 5.06], [2.586, 6.112, 4.161], [5.34, 7.969, 10.092], [3.527, 1.373, 6.193], [4.073, 5.156, 9.421]], "Sn": [[10.255, 3.739, 1.635], [2.682, 6.652, 8.95], [7.066, 8.216, 0.762], [4.102, 1.837, 4.272]]}}, "structure_relaxed_by_dft": {"cubic_cell_side_angstrom": 10.48, "positions_angstrom": {"Ga": [[9.872, 8.203, 3.123], [0.929, 9.187, 5.931], [3.223, 9.543, 3.539], [0.657, 4.565, 7.389], [2.239, 6.482, 2.221], [9.775, 2.12, 9.448], [6.434, 7.677, 5.352], [4.475, 5.354, 3.768], [1.748, 1.86, 6.703], [7.382, 5.808, 7.143], [6.49, 10.139, 3.279], [2.595, 9.861, 8.818], [7.683, 4.845, 0.078], [8.085, 10.066, 6.14], [9.321, 0.324, 1.894], [1.712, 4.36, 4.391], [8.861, 2.309, 6.644], [2.201, 2.68, 9.438], [4.022, 8.767, 0.71], [9.546, 6.304, 5.272], [0.676, 1.145, 4.002], [10.262, 7.599, 7.978], [6.979, 1.945, 9.327], [6.451, 3.73, 5.38], [4.467, 1.358, 0.827], [9.026, 9.762, 9.188], [4.376, 4.442, 0.677], [7.689, 5.478, 3.027], [5.311, 4.346, 8.236], [0.172, 6.773, 0.347], [5.838, 8.898, 8.37], [5.091, 1.004, 6.994], [6.851, 2.503, 1.845], [3.278, 7.191, 5.561]], "O": [[2.503, 0.804, 3.403], [8.409, 1.262, 8.292], [9.21, 6.283, 7.192], [0.636, 3.017, 10.374], [0.543, 5.185, 5.656], [5.813, 2.03, 5.366], [8.56, 8.906, 1.851], [7.597, 6.24, 5.181], [9.542, 5.277, 0.419], [10.236, 8.051, 5.041], [2.565, 8.81, 5.102], [1.206, 4.646, 2.614], [9.789, 8.005, 9.733], [9.677, 0.466, 10.468], [1.344, 8.691, 7.66], [2.248, 3.537, 7.753], [7.171, 6.291, 1.345], [6.184, 4.542, 3.699], [3.574, 3.782, 4.362], [9.233, 9.228, 7.397], [1.787, 1.053, 8.558], [5.721, 9.172, 1.871], [5.621, 4.918, 6.547], [8.708, 1.094, 5.354], [3.437, 0.003, 0.31], [10.414, 10.032, 3.214], [4.837, 10.324, 4.124], [4.899, 7.074, 4.579], [7.362, 9.112, 4.629], [3.983, 5.598, 1.995], [8.292, 3.017, 10.195], [3.552, 6.702, 7.244], [3.203, 8.221, 2.277], [3.492, 2.841, 0.24], [5.55, 2.463, 8.25], [0.768, 0.48, 5.832], [8.051, 3.891, 6.264], [6.958, 5.139, 8.855], [6.476, 7.569, 7.205], [0.911, 6.057, 8.439], [10.253, 2.934, 7.712], [7.647, 0.956, 2.607], [6.251, 1.238, 0.335], [4.303, 10.0, 8.096], [6.506, 10.281, 7.093], [5.041, 2.081, 2.464], [7.305, 9.287, 9.582], [2.633, 8.33, 9.876], [0.657, 7.512, 1.967], [8.278, 3.804, 2.312], [9.296, 6.3, 3.371], [1.913, 5.989, 0.336], [10.325, 1.93, 2.436], [6.123, 3.903, 0.714], [1.144, 2.71, 5.035], [2.597, 6.11, 4.175], [5.272, 7.897, 10.043], [3.47, 1.382, 6.169], [4.124, 5.088, 9.419]], "Sn": [[10.246, 3.748, 1.624], [2.778, 6.546, 9.025], [7.009, 8.188, 0.747], [4.087, 1.823, 4.257]]}}, "run_times": ["melt and quench on the learned potential PET-MAD-S 1.6, 6 runs (97 to 102 atoms): 1,777 to 3,747 s each on 16 vCPUs (AMD EPYC, Intel Xeon).", "r²SCAN+rVV10 relaxation in VASP, 6 runs (97 to 102 atoms): 686 to 1,814 s each on 16 vCPUs (AMD EPYC, Intel Xeon).", "r²SCAN response to a field in VASP, 4 runs (97 to 102 atoms): 1,271 to 2,973 s each on 16 vCPUs (AMD EPYC, Intel Xeon).", "r²SCAN+rVV10 force constants in VASP, 4 runs (97 to 102 atoms): 1,027 to 1,930 s each on 16 vCPUs (AMD EPYC, Intel Xeon).", "r²SCAN+rVV10 elastic constants in VASP, 5 runs (97 to 100 atoms): 1,556 to 2,933 s each on 16 vCPUs (AMD EPYC, Intel Xeon).", "HSE06 levels in VASP, 4 runs (97 to 102 atoms): 233 to 294 s each on 16 vCPUs (AMD EPYC, Intel Xeon).", "r²SCAN optical spectrum in VASP, 4 runs (97 to 102 atoms): 1,084 to 2,565 s each on 16 vCPUs (AMD EPYC, Intel Xeon).", "r²SCAN+rVV10 elastic constants in VASP, with no result: 3,335 s on 16 vCPUs (AMD EPYC)."]}